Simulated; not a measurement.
{"formula": "TeSe", "space_group": "P1", "property": "point defect", "of": {"defect": "Sb on Se's site", "site": ["Se", "1a", 0.7339, 0.7725, 0.8357]}, "method": {"name": "r²SCAN+rVV10 supercell at one k-point, searched from several starting structures in PBEsol, corrected for its size, and set against HSE06's band edges", "program": "VASP 6.6.1, with our DFT code for the band edges and the permittivity, and pydefect 0.10.1 for the correction", "known_error": "Twenty-four acceptors' levels were 0.26 eV from measured ones on average, and mostly too deep; formation energies were 0.5 eV off for Schottky and Frenkel pairs, nearly all in halides, and a like calculation of neutral oxygen vacancies was 0.8 eV off."}, "notes": ["Charges from +3 to −1 were calculated, in a supercell of 48 atoms whose images lie 11.5 Å apart. There, at one mean-value k-point, away from Γ, VASP relaxed 17 defect structures with PBEsol, and then, with r²SCAN+rVV10, the best at each charge that the defect held. A relaxation stops, often at its first step in the second functional, once it is predicted to gain under 4 meV more in the first or 8 meV in the second, and that gain is counted. One that runs out of steps may have up to 50 meV left. The size correction (after Kumagai and Oba) uses a static permittivity of 19 to 31 by axis. Of three sites it is on the one that is lowest at a charge of −1, by 0.14 and 0.22 eV in PBEsol. Its other charges were started only there, and on another site its levels may differ.", "Only the nearest neighbours are listed, so longer bonds may be left out.", "The remaining notes are on the crystal's structure and ground state.", "Without spin–orbit coupling, a narrow gap in r²SCAN+rVV10 of a compound of Sb, Te, Hg or Tl can be too wide as well as too narrow.", "With spin–orbit coupling a gap in r²SCAN+rVV10 is usually too narrow, so it needn't be nearer the real one than the gap without."], "caution": "Some of these results are doubtful; see the notes after them.", "structure": {"cell": {"a": 4.314, "b": 4.361, "c": 10.986, "alpha": 89.07, "beta": 89.46, "gamma": 61.12}, "sites": [["Te", "1a", 0, 0, 0], ["Te", "1a", 0.0043, 0.9924, 0.5149], ["Te", "1a", 0.7362, 0.7229, 0.336], ["Se", "1a", 0.5047, 0.2229, 0.1666], ["Se", "1a", 0.504, 0.23, 0.6816], ["Se", "1a", 0.7339, 0.7725, 0.8357]], "relaxed_in": "r²SCAN+rVV10", "starting_structure": "a calculated one from the Materials Project"}, "values": {"host_band_gap_eV": 1.02, "stable_charges": [0, -1], "further_charges_may_be_stable": true, "transition_levels": [{"charges": "0/-1", "above_valence_band_eV": 0.01, "below_conduction_band_eV": 1.01, "kind": "shallow acceptor"}], "formation_energy_with_fermi_level_at_valence_band_top_eV": {"0": 1.14, "-1": 1.14}, "formation_energy_with_fermi_level_in_mid_gap_eV": 0.63, "growth_for_these_energies": {"favours_the_defect": "most", "chemical_potentials_from_elements_at_0_K_eV": {"Sb": -0.71, "Se": -0.01}, "in_equilibrium_with": ["solid Te₂Se from our own calculations", "solid TeSe₂ from the Materials Project", "solid SbSe₂ (structure by analogy)"]}}, "ground_state": {"method": "r²SCAN+rVV10", "program": "our DFT code", "energy_above_hull_meV_per_atom": 2, "magnetic_order": "none"}, "notes_on_the_results": {"notes": ["Aligned by the mean electrostatic potential, HSE06's valence-band top lies 0.19 eV below r²SCAN+rVV10's, and its conduction-band bottom 0.20 eV above r²SCAN+rVV10's, whose gap is 0.63 eV with the supercell's settings. These values leave out spin–orbit coupling, which narrows the ground state's gap by 0.14 eV. Unless it is said below, a deep level stays put while those edges move, so its depth changes by that edge's shift.", "The level (0/−1) is shallow: no deeper state of its hole was found by a search that began in PBEsol, and a hydrogen-like model with a calculated band mass of 0.27 free-electron masses binds it by under 0.01 eV. No positive state was found to be stable in the gap (though the crossing (+1/−1) lies only 0.15 eV inside the valence band).", "At a charge of −1, it has 2 Se at 2.63 to 3.18 Å and 2 Te at 2.86 to 2.96 Å, where Se had 1 Se at 2.42 Å and 1 Te at 2.60 Å, and lies 0.3 Å off the site.", "At a charge of +1 it or the atoms near it can rearrange, but the best such structure that was found misses being stable by 0.32 eV where it comes nearest: it has 2 Se at 2.66 to 2.82 Å and 2 Te at 2.91 to 3.22 Å, where Se had 1 Se at 2.42 Å and 1 Te at 2.60 Å, and lies 0.7 Å off the site.", "These energies put the crystal 2 meV per atom above its competing phases of other formulas, which is within the functional's error, so it is taken as level with them, which narrows the chemical potentials' range or fixes them.", "These further numbers aren't settled. A state at a charge of +2 isn't counted, since a carrier is too loosely held for this method to be trusted on its energy. If it is counted, then by r²SCAN+rVV10's own states, at +3, +2, +1 and −1, (+2/−1) lies 0.01 eV above the valence-band top. A carrier in a wide orbital is counted from its band edge there, and moves with it from r²SCAN to HSE06. The energy of so spread a hole depends on the cell. At its one k-point, the perfect crystal's highest filled level lies 0.36 eV below the valence-band top.", "These numbers aren't settled, and are only for information. With the Fermi level at the valence-band top, the formation energy came out at 1.45 eV at a charge of +1.", "With the Fermi level at the valence-band top, the formation energy is 1.50 eV at a charge of +3. By these runs that charge is never stable, and in a larger cell the defect may not keep it."]}, "run_times": {"this_property": ["Our DFT code, r²SCAN single point, 2 runs (6 atoms): 10 s (50 k-points) and 26 s (252 k-points) on 4 vCPUs (Intel Xeon).", "Our DFT code, r²SCAN single point with band energies, 5 runs (6 atoms): from 14 s (140 k-points, bands at 15 k-points) to 56 s (140 k-points, bands at 370 k-points) on 4 vCPUs, summing to 2.3 min.", "Our DFT code, r²SCAN single point with band energies (6 atoms, 140 k-points, bands at 15 k-points): 5 s on 16 vCPUs (AMD EPYC).", "Our DFT code, HSE06 single point with band energies (6 atoms, 96 k-points, bands at 7 k-points): 4.0 min on 16 vCPUs (AMD EPYC).", "Our DFT code, r²SCAN DFPT Γ-point phonons, permittivity and Born charges with their ground state (6 atoms, 252 k-points, further k-points of its own for the field's response): 3.2 min on 16 vCPUs (AMD EPYC).", "pydefect, finite-size charge corrections, 18 runs: 2 to 3 s each on 4 vCPUs (AMD EPYC), summing to 42 s.", "Its runs, timed or not, include those on the perfect crystal, and any on an element, but not those behind its hull of competing phases."]}}